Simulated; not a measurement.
{"formula": "Sc8CoNi2", "space_group": "C2/m", "property": "surface energy and work function", "of": {"face": "(0 0 1)", "terminations": ["ScNi, with Sc at 0.82 Å beneath it as cut", "Sc, with Sc at 1.04 Å and Co at 1.21 Å beneath it as cut"]}, "method": {"name": "r²SCAN on a slab", "program": "dft", "known_error": "In our r²SCAN tests on four faces of Fe and Ni, work functions were 0.25 to 1.0 eV too low, and Fe's mean surface energy matched measurement; other magnets' are untested."}, "notes": ["The slab was started in the crystal's magnetic order, and no other was tried at the face.", "The surface stress is rough: in our test on one face of a metal, it went from 0.8 to 1.9 N/m with the mesh and the thickness.", "The moments are sizes, for each element's outermost atoms, however deep those lie. Each is within a sphere whose radius is about 0.4 of its atom's shortest bond, so a change in that bond at the face changes the value by that alone.", "The cut breaks 32.9 Sc–Sc (3.07 to 3.53 Å), 11.0 Sc–Ni (2.55 to 2.93 Å) and 2.7 Sc–Co (2.69 Å) bonds per nm², for the two new faces together.", "The slab's two sides differ, so its energy and stress are their means, and any pair of numbers is in the order of the terminations.", "The slab is bare and stoichiometric. A learned potential (PET-OMat) chose its cut and starting positions, from which r²SCAN relaxed it, with its middle held. A reconstruction may have been missed, and no other thickness was tried.", "The remaining notes are on the crystal's structure and ground state.", "r²SCAN puts the magnetic metals Cr, Fe and Co too low in energy beside many of their compounds, so one that has been made can seem unstable, most of all where that element is among its competing phases.", "r²SCAN can give a metal moments that are too large, or that the real one lacks, and can choose the wrong order."], "caution": "The crystal's structure or ground state is in some doubt; see the notes after the results.", "structure": {"cell": {"a": 15.629, "b": 4.671, "c": 6.19, "beta": 108.97}, "sites": [["Sc", "4i", 0.0968, 0, 0.4467], ["Sc", "4i", 0.1696, 0, 0.9714], ["Sc", "4i", 0.3036, 0, 0.6923], ["Sc", "4i", 0.4676, 0, 0.2068], ["Co", "2a", 0, 0, 0], ["Ni", "4i", 0.318, 0, 0.304]], "relaxed_in": "r²SCAN", "starting_structure": "a calculated one from the Alexandria database", "slab": {"atoms": 22, "thickness_A": 11.7, "surface_cell": {"a": 4.67, "b": 8.16, "gamma": 73.4}}}, "values": {"mean_surface_energy_J_per_m2": 1.48, "work_function_eV": [3.11, 2.89], "mean_tensile_surface_stress_averaged_over_directions_N_per_m": 2.0, "outer_atoms_move_out_from_slab_middle_A": [{"Ni": -0.53, "Sc": 0.05}, {"Sc": -0.18}], "moment_within_spheres_of_topmost_atoms_μB": [{"Co": 1.01}, {"Co": 0.87}], "their_moment_within_spheres_in_the_crystal_μB": [{"Co": 1.08}, {"Co": 1.08}]}, "ground_state": {"method": "r²SCAN", "program": "dft", "energy_above_hull_meV_per_atom": 3, "magnetic_order": "ferrimagnetic", "kind_of_order_is_decided_in_this_method": false}, "notes_on_the_results": {"notes": ["Another cut of this face gives 1.52 J/m², as the mean of its two sides.", "The remaining notes are on the crystal's structure and ground state.", "The magnetic order is undecided, since the lowest states are too close to rank with confidence."]}, "run_times": {"this_property": ["The learned potential PET-OMat, first guess at the structure, which DFT may not use (11 atoms): 12 s on 4 vCPUs (AMD EPYC).", "The learned potential PET-OMat, screening and relaxations of candidate slabs, 4 runs (at most 96 atoms): from 44 s (1 face) to 5.7 min (15 faces) on 16 vCPUs, summing to 8.0 min.", "r²SCAN relaxation in a fixed cell, 5 runs (spin-polarised, cell with vacuum): from 5.5 min (22 atoms, 48 k-points, 5 steps) to 32 min (44 atoms, 24 k-points, 11 steps) on 16 vCPUs (Intel Xeon), summing to 62 min.", "r²SCAN single point, 8 runs (spin-polarised): from 3.6 min (22 atoms, 576 k-points) to 34 min (44 atoms, 48 k-points, cell with vacuum) on 16 vCPUs, summing to 89 min.", "r²SCAN single point (11 atoms, 1,008 k-points, spin-polarised): 12 s on one H100 GPU.", "r²SCAN single point (11 atoms, 972 k-points, spin-polarised): 4.7 min on 4 vCPUs (AMD EPYC 9R45).", "Together these used 43 vCPU-hours and 12 s of an H100.", "These runs were for 5 cuts of its faces together."]}}